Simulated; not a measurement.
{"material": "Pnma Cr₃C₂(001) on P6₃/mmc Be(0001)", "family": "joints between two conductors", "design": {"substrate": "Be", "film": "Cr3C2", "fit": 1}, "method": "One abrupt interface between two stoichiometric slabs in vacuum, at 0 K, with the film strained to the substrate. Indices are on the axes of each space group's standard setting. Each crystal was relaxed beforehand in r²SCAN+rVV10 in VASP. The learned potential PET-MAD ranked its faces and endings, and with D3 chose the arrangement, and but for magnetic metals and some other magnets set the film's thinning and inner displacements and each slab's far face, which DFT holds as they are. r²SCAN+rVV10 in our DFT code (PAW, 480 eV, dipole correction) relaxed up to 6 Å on each side of the interface, and the same atoms of each slab alone, for up to three pairs of endings. The values are those of the pair with the highest work of separation less the cost of its two cuts, which is the potential's less what the bare slabs gain in DFT.", "check_against_measurements": {"summary": "The works were compared with published values for 30 pairs. The 6 pairs of solid elements, whose values rest on estimated surface energies, were 0.27 J/m² off (root mean square), but the 24 of a metal on a carbide, nitride or boride, mostly measured as liquid drops and then raised by 28% (the median by which the solid metals' calculated surface energies exceed their liquids' measured surface tensions), were 1.3 J/m² too high on average, and their differences hardly beat predicting none (1.15 against 1.26 J/m²). The work functions of 41 faces, nearly all of elements, were 0.31 eV off, and 0.11 eV too low on average. Works between other compounds, and the distance, are unchecked. About a fifth of the library was added after this comparison: most of its magnets, ordered alloys and semimetals, every crystal of over 24 atoms, and those with Pr, Nd or a noble gas.", "properties": {"work of separation": {"bar": "missed, with an error in a change of 1.18 J/m², against a bar of 0.45 and 1.44 for predicting no change", "least_change_taken_as_resolved": "1.45 J/m²"}, "contact potential": {"bar": "missed, with an error in a change of 0.41 eV, against a bar of 0.30 and 0.82 for predicting no change", "least_change_taken_as_resolved": "0.45 eV"}}}, "warnings": ["Nothing tests whether the two crystals would react, or whether this interface could be grown. Other faces, endings or oxygen contents can give very different values."], "substrate": {"formula": "Be", "space_group": "P6_3/mmc", "lattice_lengths_A": [2.261, 2.261, 3.574], "face": "(0001)", "cells_in_the_ending": 1, "outer_planes_before_relaxing": "Be, Be at 1.8 Å", "bare_work_function_eV": 5.48}, "film": {"formula": "Cr3C2", "space_group": "Pnma", "lattice_lengths_A": [5.432, 2.79, 11.383], "face": "(001)", "cells_in_the_ending": 1, "outer_planes_before_relaxing": "Cr, CrC at 0.4 Å, CrC at 1.8 Å, Cr at 2.2 Å", "note": "The lattice lengths are the unstrained crystal's, and the bare levels the strained film's.", "bare_work_function_eV": 4.8}, "fit": "5 cells of Cr₃C₂(001) on 17 of Be(0001), with [1-10] along [5-4-10], in 75.3 Å² and 202 atoms; the film is strained by +1.5% and −2.1% in the plane and +0.5% along its normal", "values": {"work_of_separation_J_per_m2": 4.19, "shortest_distance_across_A": 1.97, "contact_potential_eV": -0.68}, "standard_errors": {}, "definitions": {"work_of_separation_J_per_m2": "The energy to part the interface into two relaxed slabs, with the film still strained.", "shortest_distance_across_A": "The shortest distance between an atom of the substrate and one of the film.", "contact_potential_eV": "The film's work function less the substrate's, on the bare faces that join."}, "search": ["the learned potential PET-MAD, with D3's dispersion, relaxed 32 placings of 2 pairs of endings, and has a work of separation of 4.13 J/m² for this one", "Be ends, before relaxing and in one cell of its face, in Be, Be at 1.8 Å", "Cr₃C₂ ends, before relaxing and in one cell of its face, in Cr, CrC at 0.4 Å, CrC at 1.8 Å, Cr at 2.2 Å"], "other_endings": ["in the same DFT with Cr₃C₂ ending in CrC, CrC at 0.9 Å, Cr at 2.3 Å, CrC at 2.7 Å, which ranks 1.11 J/m² behind: contact potential −1.14 eV and work of separation 3.08 J/m² (its joined cell's furthest atom, of Be, moved 0.41 Å)"], "bonding": "shortest distance across 1.97 Å (C–Be, the film's atom first); contacts within 1.17 times their covalent radii and 0.7 Å of both atoms' shortest: C–Be 1.3 per nm² at 1.97 Å, Cr–Be 49.1 per nm² at 2.14–2.72 Å", "structure": {"cell_A": [[-1.131, 5.875, 0.0], [-12.438, -1.958, 0.0], [0.0, 0.0, 34.56]], "symbols": "Be Be Be Be Be Be Be Be Be Be Be Be Be Be Be Be Be Be Be Be Be Be Be Be Be Be Be Be Be Be Be Be Be Be Be Be Be Be Be Be Be Be Be Be Be Be Be Be Be Be Be Be Be Be Be Be Be Be Be Be Be Be Be Be Be Be Be Be Be Be Be Be Be Be Be Be Be Be Be Be Be Be Be Be Be Be Be Be Be Be Be Be Be Be Be Be Be Be Be Be Be Be C Cr Cr C Cr Cr C C Cr Cr C Cr Cr C Cr Cr C C Cr Cr C Cr Cr C Cr Cr C C Cr Cr C Cr Cr C Cr Cr C C Cr Cr C Cr Cr C Cr Cr C C Cr Cr C Cr Cr C Cr Cr C C Cr Cr C Cr Cr C Cr Cr C C Cr Cr C Cr Cr C Cr Cr C C Cr Cr C Cr Cr C Cr Cr C C Cr Cr C Cr Cr C Cr Cr C C Cr Cr", "substrate_atoms": 102, "positions_from_the_learned_potential_A": [[-11.31, 1.31, 6.92], [-10.18, 0.66, 8.75], [-11.3, 1.31, 10.54], [-10.19, 0.66, 12.32], [-11.29, 1.32, 14.2], [-9.94, 0.55, 15.98], [-12.44, 3.26, 6.92], [-11.31, 2.61, 8.75], [-12.43, 3.27, 10.54], [-11.32, 2.61, 12.33], [-12.46, 3.28, 14.17], [-11.05, 2.41, 16.32], [-9.05, 1.31, 6.92], [-7.91, 0.66, 8.75], [-9.04, 1.31, 10.54], [-7.91, 0.67, 12.35], [-9.05, 1.32, 14.06], [-7.81, 1.17, 16.42], [-10.18, 3.26, 6.92], [-9.05, 2.61, 8.75], [-10.17, 3.27, 10.54], [-9.05, 2.62, 12.28], [-10.22, 3.29, 14.0], [-9.07, 2.7, 15.55], [-10.18, -0.65, 6.92], [-9.05, -1.3, 8.75], [-10.17, -0.65, 10.54], [-9.04, -1.29, 12.29], [-10.17, -0.65, 14.07], [-10.29, 4.42, 15.92], [-6.79, 1.31, 6.92], [-5.65, 0.66, 8.75], [-6.78, 1.31, 10.54], [-5.65, 0.65, 12.37], [-6.79, 1.31, 14.24], [-5.47, 0.7, 16.33], [-7.92, 3.26, 6.92], [-6.78, 2.61, 8.75], [-7.91, 3.27, 10.54], [-6.77, 2.61, 12.32], [-7.91, 3.3, 13.98], [-6.97, 3.0, 15.84], [-7.92, -0.65, 6.92], [-7.91, 4.57, 8.75], [-7.91, -0.65, 10.54], [-7.91, 4.59, 12.31], [-7.96, -0.64, 14.09], [-7.01, -1.01, 16.02], [-4.52, 1.31, 6.92], [-3.39, 0.66, 8.75], [-4.52, 1.31, 10.54], [-3.4, 0.64, 12.33], [-4.5, 1.25, 14.17], [-3.15, 0.46, 16.01], [-5.65, 3.26, 6.92], [-4.52, 2.61, 8.75], [-5.65, 3.27, 10.54], [-4.52, 2.6, 12.32], [-5.64, 3.26, 14.11], [-4.54, 2.66, 15.95], [-5.65, -0.65, 6.92], [-5.65, 4.57, 8.75], [-5.65, -0.65, 10.54], [-5.67, 4.57, 12.34], [-5.67, -0.66, 14.21], [-5.57, 4.55, 16.02], [-2.26, 1.31, 6.92], [-1.13, 0.66, 8.75], [-2.26, 1.31, 10.54], [-1.12, 0.65, 12.29], [-2.25, 1.29, 14.03], [-1.03, 0.6, 15.53], [-3.39, 3.26, 6.92], [-2.26, 2.61, 8.75], [-3.39, 3.27, 10.54], [-2.25, 2.61, 12.31], [-3.38, 3.22, 14.1], [-2.28, 2.41, 15.96], [-4.52, 5.22, 6.92], [-3.39, 4.57, 8.75], [-4.52, 5.22, 10.54], [-3.4, 4.55, 12.31], [-4.48, 5.18, 14.14], [-3.13, 4.45, 15.92], [-12.44, -0.65, 6.92], [-11.31, -1.3, 8.75], [-12.43, -0.65, 10.54], [-11.29, -1.31, 12.3], [-12.4, -0.6, 14.01], [-11.38, -1.08, 15.89], [-1.13, 3.26, 6.92], [-12.44, 0.66, 8.75], [-1.13, 3.27, 10.54], [-12.43, 0.66, 12.3], [-1.14, 3.28, 14.15], [-12.55, 0.69, 16.02], [-2.26, 5.22, 6.92], [-1.13, 4.57, 8.75], [-2.26, 5.22, 10.54], [-1.12, 4.56, 12.33], [-2.25, 5.17, 14.0], [-13.35, 2.84, 16.35], [-12.57, 1.14, 27.64], [-1.1, 4.78, 27.49], [-1.84, 2.33, 27.08], [-11.8, 3.65, 26.86], [-12.47, 1.5, 25.56], [-13.23, 3.8, 25.3], [-1.78, 2.55, 25.08], [-12.04, 2.88, 23.95], [-0.58, 1.65, 23.73], [-1.33, 3.97, 23.34], [-1.96, 1.94, 22.21], [-11.93, 3.19, 21.92], [-12.72, 0.64, 21.36], [-1.17, 4.47, 21.1], [-2.11, 1.46, 19.96], [-12.22, 2.23, 19.57], [-12.82, 0.33, 19.27], [-13.4, 3.16, 18.25], [-1.56, 3.25, 18.01], [-11.66, 4.06, 17.85], [-9.85, 0.36, 27.64], [-10.83, 2.04, 27.49], [-11.56, -0.41, 27.08], [-9.08, 2.87, 26.86], [-9.75, 0.72, 25.56], [-10.52, 3.01, 25.3], [-11.5, -0.19, 25.08], [-9.32, 2.09, 23.95], [-10.3, -1.09, 23.73], [-11.06, 1.23, 23.34], [-11.69, -0.81, 22.2], [-9.22, 2.39, 21.92], [-10.01, -0.15, 21.34], [-10.9, 1.73, 21.08], [-11.87, -1.31, 19.92], [-9.5, 1.44, 19.52], [-10.1, -0.44, 19.29], [-10.71, 2.39, 18.25], [-11.31, 0.5, 17.98], [-8.94, 3.2, 17.64], [-7.14, -0.42, 27.64], [-8.11, 1.25, 27.49], [-8.85, -1.2, 27.08], [-6.37, 2.09, 26.86], [-7.04, -0.06, 25.56], [-7.8, 2.23, 25.3], [-8.79, -0.97, 25.08], [-6.61, 1.31, 23.95], [-8.72, 4.0, 23.73], [-8.34, 0.45, 23.34], [-10.11, 4.28, 22.2], [-6.52, 1.62, 21.92], [-7.3, -0.94, 21.36], [-8.19, 0.93, 21.08], [-10.25, 3.76, 19.92], [-6.79, 0.64, 19.56], [-8.51, 4.62, 19.28], [-7.94, 1.57, 18.25], [-8.56, -0.33, 17.99], [-6.15, 2.5, 17.84], [-5.56, 4.67, 27.64], [-5.4, 0.47, 27.49], [-7.27, 3.89, 27.08], [-3.66, 1.3, 26.86], [-5.46, 5.03, 25.56], [-5.09, 1.45, 25.3], [-7.2, 4.12, 25.08], [-3.9, 0.53, 23.95], [-6.0, 3.22, 23.73], [-5.63, -0.34, 23.34], [-7.4, 3.49, 22.21], [-3.79, 0.84, 21.93], [-5.73, 4.16, 21.37], [-5.48, 0.16, 21.11], [-7.55, 2.98, 19.92], [-4.11, -0.1, 19.59], [-5.8, 3.9, 19.32], [-5.3, 0.78, 18.23], [-6.99, 4.78, 17.99], [-3.59, 1.73, 17.88], [-2.84, 3.89, 27.64], [-2.68, -0.31, 27.49], [-4.55, 3.11, 27.08], [-0.94, 0.52, 26.86], [-2.74, 4.24, 25.56], [-2.37, 0.66, 25.3], [-4.49, 3.34, 25.08], [-2.31, 5.62, 23.95], [-3.29, 2.44, 23.73], [-4.05, 4.76, 23.34], [-4.69, 2.71, 22.2], [-1.08, 0.06, 21.92], [-3.01, 3.39, 21.36], [-3.9, 5.25, 21.13], [-4.84, 2.24, 19.98], [-2.49, 4.98, 19.57], [-3.09, 3.12, 19.29], [-2.56, 0.16, 18.43], [-4.27, 4.11, 17.98], [-0.88, 0.84, 17.62]], "relaxed_positions_A": [[-11.31, 1.31, 6.92], [-10.18, 0.66, 8.75], [-11.3, 1.31, 10.54], [-10.18, 0.66, 12.34], [-11.29, 1.31, 14.22], [-10.01, 0.57, 16.05], [-12.44, 3.26, 6.92], [-11.31, 2.61, 8.75], [-12.43, 3.27, 10.54], [-11.31, 2.61, 12.35], [-12.45, 3.27, 14.22], [-11.14, 2.46, 16.24], [-9.05, 1.31, 6.92], [-7.91, 0.66, 8.75], [-9.04, 1.31, 10.54], [-7.9, 0.67, 12.37], [-9.03, 1.31, 14.1], [-7.81, 1.03, 16.46], [-10.18, 3.26, 6.92], [-9.05, 2.61, 8.75], [-10.17, 3.27, 10.54], [-9.04, 2.62, 12.3], [-10.21, 3.28, 14.07], [-9.06, 2.68, 15.63], [-10.18, -0.65, 6.92], [-9.05, -1.3, 8.75], [-10.17, -0.65, 10.54], [-9.04, -1.29, 12.33], [-10.17, -0.64, 14.14], [-10.26, 4.46, 16.01], [-6.79, 1.31, 6.92], [-5.65, 0.66, 8.75], [-6.78, 1.31, 10.54], [-5.65, 0.65, 12.38], [-6.79, 1.32, 14.25], [-5.52, 0.67, 16.37], [-7.92, 3.26, 6.92], [-6.78, 2.61, 8.75], [-7.91, 3.27, 10.54], [-6.77, 2.61, 12.33], [-7.91, 3.31, 14.04], [-6.89, 2.86, 15.87], [-7.92, -0.65, 6.92], [-7.91, 4.57, 8.75], [-7.91, -0.65, 10.54], [-7.91, 4.59, 12.33], [-7.94, -0.64, 14.16], [-6.95, -1.14, 16.09], [-4.52, 1.31, 6.92], [-3.39, 0.66, 8.75], [-4.52, 1.31, 10.54], [-3.39, 0.65, 12.34], [-4.52, 1.28, 14.17], [-3.27, 0.56, 15.9], [-5.65, 3.26, 6.92], [-4.52, 2.61, 8.75], [-5.65, 3.27, 10.54], [-4.52, 2.61, 12.34], [-5.63, 3.27, 14.14], [-4.53, 2.63, 16.02], [-5.65, -0.65, 6.92], [-5.65, 4.57, 8.75], [-5.65, -0.65, 10.54], [-5.66, 4.57, 12.35], [-5.66, -0.65, 14.25], [-5.59, 4.54, 16.09], [-2.26, 1.31, 6.92], [-1.13, 0.66, 8.75], [-2.26, 1.31, 10.54], [-1.12, 0.65, 12.31], [-2.26, 1.3, 14.08], [-1.08, 0.62, 15.64], [-3.39, 3.26, 6.92], [-2.26, 2.61, 8.75], [-3.39, 3.27, 10.54], [-2.25, 2.62, 12.34], [-3.38, 3.23, 14.15], [-2.28, 2.47, 16.03], [-4.52, 5.22, 6.92], [-3.39, 4.57, 8.75], [-4.52, 5.22, 10.54], [-3.39, 4.57, 12.33], [-4.49, 5.19, 14.16], [-3.23, 4.5, 15.98], [-12.44, -0.65, 6.92], [-11.31, -1.3, 8.75], [-12.43, -0.65, 10.54], [-11.29, -1.31, 12.33], [-12.41, -0.62, 14.07], [-11.37, -1.17, 15.96], [-1.13, 3.26, 6.92], [-12.44, 0.66, 8.75], [-1.13, 3.27, 10.54], [-12.43, 0.66, 12.34], [-1.13, 3.27, 14.2], [-12.52, 0.65, 16.09], [-2.26, 5.22, 6.92], [-1.13, 4.57, 8.75], [-2.26, 5.22, 10.54], [-1.11, 4.56, 12.36], [-2.24, 5.19, 14.08], [-13.44, 2.76, 16.37], [-12.58, 1.07, 27.74], [-1.11, 4.7, 27.59], [-1.85, 2.25, 27.18], [-11.81, 3.58, 26.96], [-12.48, 1.43, 25.66], [-13.24, 3.72, 25.4], [-1.79, 2.48, 25.18], [-12.05, 2.8, 24.05], [-0.59, 1.58, 23.83], [-1.35, 3.9, 23.44], [-1.98, 1.85, 22.31], [-11.94, 3.12, 22.02], [-12.74, 0.56, 21.47], [-1.19, 4.39, 21.22], [-2.12, 1.4, 20.05], [-12.25, 2.16, 19.7], [-12.82, 0.28, 19.37], [-13.42, 3.12, 18.39], [-1.57, 3.21, 18.11], [-11.7, 3.97, 17.92], [-9.87, 0.29, 27.74], [-10.84, 1.96, 27.59], [-11.58, -0.49, 27.18], [-9.1, 2.79, 26.96], [-9.77, 0.64, 25.66], [-10.53, 2.94, 25.4], [-11.51, -0.26, 25.18], [-9.34, 2.02, 24.05], [-10.31, -1.16, 23.83], [-11.07, 1.16, 23.44], [-11.71, -0.89, 22.31], [-9.23, 2.32, 22.02], [-10.03, -0.23, 21.46], [-10.91, 1.64, 21.2], [-11.87, -1.36, 20.02], [-9.51, 1.36, 19.65], [-10.12, -0.51, 19.39], [-10.72, 2.37, 18.44], [-11.3, 0.47, 18.09], [-9.01, 3.07, 17.73], [-7.15, -0.5, 27.74], [-8.12, 1.18, 27.59], [-8.86, -1.27, 27.18], [-6.38, 2.01, 26.96], [-7.05, -0.14, 25.66], [-7.82, 2.16, 25.4], [-8.8, -1.04, 25.18], [-6.62, 1.24, 24.05], [-8.73, 3.93, 23.83], [-8.36, 0.37, 23.44], [-10.12, 4.2, 22.31], [-6.53, 1.54, 22.02], [-7.32, -1.02, 21.46], [-8.21, 0.86, 21.19], [-10.27, 3.71, 20.03], [-6.82, 0.58, 19.68], [-8.52, 4.56, 19.37], [-7.94, 1.52, 18.37], [-8.59, -0.37, 18.1], [-6.19, 2.42, 17.91], [-5.57, 4.59, 27.74], [-5.41, 0.4, 27.59], [-7.28, 3.82, 27.18], [-3.67, 1.23, 26.96], [-5.47, 4.95, 25.66], [-5.1, 1.37, 25.4], [-7.22, 4.05, 25.18], [-3.91, 0.45, 24.05], [-6.02, 3.14, 23.83], [-5.64, -0.41, 23.44], [-7.42, 3.41, 22.31], [-3.81, 0.77, 22.03], [-5.74, 4.07, 21.47], [-5.5, 0.07, 21.22], [-7.56, 2.91, 20.0], [-4.12, -0.19, 19.71], [-5.81, 3.83, 19.41], [-5.31, 0.75, 18.4], [-6.98, 4.74, 18.09], [-3.6, 1.58, 17.93], [-2.86, 3.81, 27.74], [-2.7, -0.39, 27.59], [-4.57, 3.04, 27.18], [-0.96, 0.44, 26.96], [-2.76, 4.17, 25.66], [-2.39, 0.59, 25.4], [-4.5, 3.26, 25.18], [-2.33, 5.54, 24.05], [-3.3, 2.36, 23.83], [-4.06, 4.68, 23.44], [-4.7, 2.63, 22.31], [-1.1, -0.02, 22.03], [-3.02, 3.3, 21.47], [-3.92, 5.16, 21.23], [-4.85, 2.17, 20.03], [-2.51, 4.9, 19.69], [-3.11, 3.03, 19.37], [-2.54, 0.09, 18.55], [-4.27, 4.08, 18.09], [-0.87, 0.77, 17.76]], "largest_force_eV_per_A": 0.066}, "run_times": ["structure search with the learned potential PET-MAD and D3 (202 atoms): 378 s on 16 vCPUs (AMD EPYC).", "r²SCAN+rVV10 relaxation of a slab in our DFT code, 5 runs (100 to 202 atoms): 34 to 870 s each on 16 vCPUs (AMD EPYC, Intel Xeon).", "r²SCAN+rVV10 single point of a slab in our DFT code, 5 runs (100 to 202 atoms): 33 to 591 s each on 16 vCPUs (AMD EPYC, Intel Xeon)."]}